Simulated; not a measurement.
{"formula": "In2AlP3", "space_group": "I-4m2", "property": "refractive index and optical absorption", "method": {"name": "r²SCAN by independent particles, moved to HSE06's gap, without excitons, local fields, phonons or spin–orbit coupling", "program": "dft", "known_error": "In our tests on 54 crystals with direct gaps over 1.2 eV, it missed the refractive index measured below the gap by 3% on average, while Abbe numbers were about a quarter too high, and absorption near the edge was often only half the measured."}, "notes": ["The onsets share the error of HSE06's gap. In our tests on 150 semiconductors to which it gave 1 to 4 eV, HSE06 missed the measured gap by 0.3 eV on average, and was up to about 1 eV too narrow in ionic ones.", "The remaining notes are on the crystal's structure and ground state.", "The gap in r²SCAN is typically 20 to 30% too narrow, by our tests."], "caution": "Some of these results are doubtful; see the notes after them.", "structure": {"cell": {"a": 4.067, "c": 17.308}, "sites": [["In", "4e", 0, 0, 0.3377], ["Al", "2a", 0, 0, 0], ["P", "2c", 0, 0.5, 0.25], ["P", "4f", 0, 0.5, 0.5737]], "relaxed_in": "r²SCAN", "starting_structure": "a calculated one, made by putting other elements into a structure from the Materials Project or the Crystallography Open Database and relaxing it with the learned potential PET-OMat"}, "values": {"refractive_index_at_long_wavelengths": 2.9, "electronic_permittivity": 8.41, "refractive_index_at_589_nm": 3.29, "refractive_index_at_589_nm_by_polarisation": {"across c": 3.31, "along c": 3.25}, "birefringence_at_long_wavelengths": 0.02, "birefringence_at_589_nm": 0.061, "abbe_number": null, "onset_of_direct_absorption_at_1_per_μm_eV": 2.15, "onset_above_band_gap_eV": 0.06, "onset_of_direct_absorption_at_10_per_μm_eV": 3.06, "direct_absorption_at_589_nm_per_μm": 0.39, "efficiency_of_an_ideal_solar_cell_0.5_μm_thick_by_direct_absorption_percent": 18.4}, "ground_state": {"method": "r²SCAN", "program": "dft", "energy_above_hull_meV_per_atom": 15, "magnetic_order": "none"}, "notes_on_the_results": {"notes": ["Every transition is moved up by 0.32 eV, which makes the least direct gap 2.10 eV, as in HSE06. That is also its band gap.", "The transition across r²SCAN's least direct gap, at Γ, is allowed: its Kane energy 2|p|²/m is 8.9 eV, as a mean over polarisations (13 across c and 0.00 along c). That is summed over the 2 transitions within about 0.03 eV of the lowest.", "Some polarisation reaches 1 per μm at 2.13 eV, and at 2.35 eV all of them do, a spread of 0.23 eV. By axis, it is first reached at 2.13 eV across c and 2.35 eV along c.", "Up to 9 eV, the mean ε₂, smoothed, has a peak of 24 at 4.8 eV.", "Light of 589 nm lies above the direct gap, so the index there is the real part of a complex one, which we haven't tested and which can change fast with the wavelength. The mean index rises by 0.2816 from 656 to 486 nm, for an Abbe number of 8.2, which doesn't count, since the crystal absorbs at or near those wavelengths.", "Sunlight (AM1.5G) offers 12.5 mA/cm² above the band gap of 2.10 eV, of which a film 500 nm thick on a mirror, with no reflection at its front, absorbs 11.2. With only the radiative loss of a perfect absorber with that gap, a film's efficiency would be 18.4%."]}, "run_times": {"this_property": ["HSE06 single point with band energies (6 atoms, 64 k-points, bands at 1 k-point): 1.8 min on 16 vCPUs (AMD EPYC).", "r²SCAN single point with independent-particle optics, 2 runs (6 atoms, 147 k-points): 8 s (1 k-point for the optics, 11 empty bands) and 33 s (27 empty bands) on 4 vCPUs (AMD EPYC).", "Together these used 31 vCPU-minutes."]}}